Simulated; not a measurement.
{"formula": "CsK2ZnF6", "space_group": "P2_1/c", "property": "band gap", "method": {"name": "HSE06, without phonons or spin–orbit coupling", "program": "dft", "known_error": "We have no test on such magnets, and in our tests on 44 magnetic insulators of 3d metals HSE06 missed the measured gap by 0.7 eV on average."}, "notes": ["The least direct gap is taken within one spin.", "HSE06's band edges were sought on its k-mesh, at points where the ground state's bands lie at or near their edges, and where its own levels pointed to a narrower gap. So a place that symmetry doesn't fix is usually taken from those bands, and is only rough.", "Coordinates of k are in the reciprocal axes of the conventional cell.", "The remaining notes are on the crystal's structure and ground state.", "Without a U, r²SCAN can turn an insulating oxide or halide with moments into a metal.", "r²SCAN can give a metal moments that are too large, or that the real one lacks, and can choose the wrong order."], "caution": "The crystal's structure or ground state is in some doubt; see the notes after the results.", "values": {"band_gap_eV": 1.01, "gap_type": "indirect", "valence_top_at": "zone-boundary point k = (0.5, 0, 0)", "conduction_bottom_at": "Γ", "least_direct_gap_eV": 1.13, "least_direct_gap_at": "near k = (0.22, 0.22, −0.22)", "sizes_of_the_largest_moments_within_atomic_spheres_μB": {"Zn": 0.31, "F": 0.17}}, "structure": {"cell": {"a": 6.187, "b": 6.742, "c": 10.471, "beta": 124.01}, "sites": [["Cs", "2a", 0, 0, 0], ["K", "4e", 0.2154, 0.0283, 0.7295], ["Zn", "2d", 0.5, 0, 0.5], ["F", "4e", 0.2286, 0.1543, 0.4849], ["F", "4e", 0.2302, 0.7135, 0.8744], ["F", "4e", 0.4389, 0.1208, 0.3173]], "relaxed_in": "r²SCAN", "starting_structure": "a calculated one from the Alexandria database"}, "ground_state": {"method": "r²SCAN", "program": "dft", "energy_above_hull_meV_per_atom": 48, "band_gap_eV": 0.0, "magnetic_order": "ferromagnetic", "kind_of_order_is_decided_in_this_method": false}, "notes_on_the_results": {"notes": ["Both edges belong to the minority spin.", "The structure was relaxed as a metal's, since r²SCAN leaves it no gap.", "The remaining notes are on the crystal's structure and ground state.", "The magnetic order is undecided, since the lowest states are too close to rank with confidence."]}, "run_times": {"this_property": ["HSE06 single point with band energies, 2 runs (20 atoms, 54 k-points, spin-polarised): 87 s (bands at 8 k-points) and 94 s (bands at 16 k-points) on 32 vCPUs (Intel Xeon)."]}}